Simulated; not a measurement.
{"formula": "Y2CuGa", "space_group": "P2_1/m", "property": "electric field gradients and quadrupole couplings", "method": {"name": "r²SCAN", "program": "dft", "known_error": "In our tests on 74 crystals, none a known magnet or with a U, 83 quadrupole couplings lay typically 10% from the measured ones, but small ones can be far off, and in four salts with nearly degenerate d orbitals Fe's Mössbauer splittings were mostly 1.6 to 3 times too large."}, "notes": ["The gradients are for atoms at rest. Vzz is the tensor's principal value of largest size. A coupling is the size of eQVzz/h, for the isotope's tabulated quadrupole moment Q (Stone, IAEA, INDC(NDS)-0833, 2021). A site's number counts its element's sites in the structure's order.", "The gradients are those of the magnetic state, whose order, uneven filling of the orbitals or slight distortion can give a site a gradient or an asymmetry that the structure's symmetry forbids. Where it makes a site's atoms differ, the largest is given. An NQR line leaves out the hyperfine field of that order, which would split it."], "caution": "Some of these results are doubtful; see the notes after them.", "values": {"sites": {"Y1": {"Vzz_1e21_V_per_m2": 1.27, "asymmetry": 0.47}, "Y2": {"Vzz_1e21_V_per_m2": 1.2, "asymmetry": 0.89}, "Cu": {"Vzz_1e21_V_per_m2": 6.5, "asymmetry": 0.03, "Vzz_axis": "along c", "isotope": "63Cu", "quadrupole_coupling_size_MHz": 34.6, "highest_NQR_line_MHz": 17.3}, "Ga": {"Vzz_1e21_V_per_m2": 2.93, "asymmetry": 0.82, "isotope": "69Ga", "quadrupole_coupling_size_MHz": 12.1, "highest_NQR_line_MHz": 6.69}}}, "structure": {"cell": {"a": 5.873, "b": 4.279, "c": 7.705, "beta": 109.53}, "sites": [["Y", "2e", 0.2161, 0.25, 0.4388], ["Y", "2e", 0.2187, 0.25, 0.918], ["Cu", "2e", 0.6275, 0.25, 0.2844], ["Ga", "2e", 0.6578, 0.25, 0.7884]], "relaxed_in": "r²SCAN", "starting_structure": "a calculated one from the Alexandria database"}, "ground_state": {"method": "r²SCAN", "program": "dft", "energy_above_hull_meV_per_atom": 29, "magnetic_order": "ferromagnetic", "kind_of_order_is_decided_in_this_method": false}, "notes_on_the_results": {"notes": ["By Löwdin's projections, Cu's d orbitals hold 9.67 electrons, and dxy + dx²−y² − (dxz + dyz)/2 − dz² is −0.02, with z along the axis of Vzz. These counts move charge from anions to cations, so they compare only between sites with like neighbours, and to about 0.03 electron. A positive imbalance makes Vzz more positive, but uneven p orbitals, which aren't counted, often outweigh it.", "At Y1, Y2 and Ga, a coarser mesh of k-points may change the gradient by up to a quarter, or by 0.04 × 10²¹ V/m² where it is small.", "Where the asymmetry is near 1, Vzz's sign and axis say little.", "The remaining notes are on the crystal's structure and ground state.", "DFT often gives a metal weak moments that the real one lacks, so this one's may not be real."]}, "run_times": {"this_property": ["r²SCAN single point with electric field gradients, 2 runs (8 atoms, spin-polarised): 74 s (1,056 k-points) and 2.3 min (2,160 k-points) on 16 vCPUs (AMD EPYC).", "r²SCAN single point (8 atoms, 490 k-points, spin-polarised): 70 s on 16 vCPUs (Intel Xeon).", "Together these used 76 vCPU-minutes."]}}